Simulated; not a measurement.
{"formula": "Ba2SrCu", "space_group": "Cmcm", "property": "orbital make-up of the electronic states", "method": {"name": "r²SCAN+rVV10, with Löwdin's projections of the states", "program": "our DFT code", "known_error": "In our tests on 61 crystals, our DFT code and VASP agreed within 0.05 eV on a centre and 1 point on a share nine times in ten, but another choice of orbitals often changes a share by 10 to 60% of itself, and typically moves a centre by 0.1 eV, or by 0.3 for an early metal's d and 0.7 for a metal's p."}, "notes": ["Our DFT code projects the states on free atoms' orbitals, made orthogonal by Löwdin's method, and our own script averages over energy, so counts and shares are approximate.", "A shell's centre is the mean energy of the middle 80% of its filled states, over all its element's atoms, and its marks are the means around their 10% and 90% points. Its count includes its share of the bonds, so a formally empty shell has one too.", "Energies are from the Fermi level, and states are counted down to −12 eV, or −17 for Ba 5p. A shell may have gaps between its marks, so its centre is a mean and needn't be a level. Weight in a distant band can pull a mark far out, and the centre too.", "Densities of states are of both spins, and are converged to about 5%, except beside narrow peaks and in dips. Those at the Fermi level are averaged over about 0.1 eV, so beside a steep edge they take in its tail.", "The rest of the states lies in shells that aren't named, such as most elements' outer s, or in no orbital, as between the atoms. Most metals' empty p shells aren't projected on, so their neighbours' counts and shares take in part of that weight.", "The empty d shells of Ba and Sr are projected on for the shares, and not for the counts.", "The d shells of Ba and Sr are wide enough to take in part of the neighbours' states, so their weight at the Fermi level can be too high.", "These states are calculated without spin–orbit coupling, which would split Ba 5p.", "The remaining notes are on the crystal's structure and ground state.", "r²SCAN+rVV10 can give a metal moments that are too large, or that the real one lacks, and can choose the wrong order."], "caution": "The crystal's structure or ground state is in some doubt; see the notes after the results.", "structure": {"cell": {"a": 4.34, "b": 14.344, "c": 11.364}, "sites": [["Ba", "8f", 0, 0.1394, 0.0755], ["Sr", "4c", 0, 0.4056, 0.25], ["Cu", "4c", 0, 0.7481, 0.25]], "relaxed_in": "r²SCAN+rVV10", "starting_structure": "a calculated one from the Alexandria database"}, "values": {"filled_shells": {"Ba 5p": {"electrons_per_atom": 6.0, "centre_eV": -14.46, "lower_mark_eV": -14.7, "upper_mark_eV": -14.3}, "Cu 3d": {"electrons_per_atom": 9.9, "centre_eV": -2.76, "lower_mark_eV": -2.9, "upper_mark_eV": -2.7}}, "states_at_the_fermi_level_per_eV_per_atom": 0.93, "mean_states_per_eV_per_atom_in_ranges_from_the_fermi_level": {"−1.5 to 0 eV": 0.71, "−0.3 to 0 eV": 0.86, "0 to 0.3 eV": 1.0, "0 to 1.5 eV": 1.37}, "shares_at_the_fermi_level_percent": {"Ba 5d": 58, "Sr 4d": 19, "Cu 3d": 1, "the rest": 22}, "states_at_the_fermi_level_per_eV_per_atom_of_its_element": {"Ba 5d": 1.07, "Sr 4d": 0.71, "Cu 3d": 0.043}}, "ground_state": {"method": "r²SCAN+rVV10", "program": "our DFT code", "energy_above_hull_meV_per_atom": 85, "magnetic_order": "ferromagnetic", "kind_of_order_is_decided_in_this_method": false}, "notes_on_the_results": {"notes": ["Within 1.5 eV of the Fermi level the density of states, per eV and atom and averaged over about 0.1 eV, is highest (1.74) at +0.50 eV. Within 1.5 eV of the Fermi level it is lowest (0.52) at the lower end of that range.", "The remaining notes are on the crystal's structure and ground state.", "The magnetic order is undecided, since no order with opposed spins was tried."]}, "run_times": {"this_property": ["Our DFT code, r²SCAN+rVV10 single point with density of states, 2 runs (8 atoms, 288 k-points, 2,400-point k-mesh for the density of states, spin-polarised): 6.7 to 14 min each on 16 vCPUs (Intel Xeon).", "Of these, the runs added for the analysis of the shells (methods run: r²SCAN+rVV10) used 1.8 vCPU-hours.", "Of these, the runs added for the analysis of the Fermi level (methods run: r²SCAN+rVV10) used 3.6 vCPU-hours.", "A calculation may also rest on runs that weren't added for it."]}}